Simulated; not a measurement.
{"formula": "NbBe12", "space_group": "I4/mmm", "property": "surface energy and work function", "of": {"face": "(1 0 1)", "terminations": ["Be, with 4 Be at 0.54 Å beneath it as cut", "Be, with NbBe4 at 1.03 Å beneath it as cut"]}, "method": {"name": "r²SCAN on a slab", "program": "dft", "known_error": "In our r²SCAN tests, work functions were 0.2 eV too low on average and up to 0.7 (37 faces of 16 crystals), and five elements' mean surface energies within 21% of measurement; compounds' are untested."}, "notes": ["The surface stress is rough: in our test on one face of a metal, it went from 0.8 to 1.9 N/m with the mesh and the thickness.", "The cut breaks 64.6 Be–Be (2.09 to 2.60 Å) and 22.6 Nb–Be (2.58 to 2.80 Å) bonds per nm², for the two new faces together.", "The slab's two sides differ, so its energy and stress are their means, and any pair of numbers is in the order of the terminations.", "The slab is bare and stoichiometric. A learned potential (PET-OMat) chose its cut and starting positions, from which r²SCAN relaxed it, with its middle held. A reconstruction may have been missed, and no other thickness was tried."], "structure": {"cell": {"a": 7.331, "c": 4.189}, "sites": [["Nb", "2a", 0, 0, 0], ["Be", "8f", 0.25, 0.25, 0.25], ["Be", "8i", 0.3522, 0, 0], ["Be", "8j", 0.2828, 0.5, 0]], "relaxed_in": "r²SCAN", "starting_structure": "a calculated one from the Materials Project", "slab": {"atoms": 39, "thickness_A": 10.9, "surface_cell": {"a": 5.59, "b": 5.59, "gamma": 81.9}}}, "values": {"mean_surface_energy_J_per_m2": 2.39, "work_function_eV": [4.89, 4.66], "mean_tensile_surface_stress_averaged_over_directions_N_per_m": 1.6, "outer_atoms_move_out_from_slab_middle_A": [{"Be": -0.24}, {"Be": -0.17}]}, "ground_state": {"method": "r²SCAN", "program": "dft", "energy_above_hull_meV_per_atom": 0, "magnetic_order": "none"}, "notes_on_the_results": {"notes": ["Another cut of this face gives 2.47 J/m², as the mean of its two sides."]}, "run_times": {"this_property": ["The learned potential PET-OMat, first guess at the structure, which DFT may not use (13 atoms): 22 s on 4 vCPUs (Intel Xeon).", "The learned potential PET-OMat, screening and relaxations of candidate slabs, 3 runs (at most 112 atoms): from 63 s (1 face) to 3.1 min (12 faces) on 16 vCPUs (Intel Xeon), summing to 5.3 min.", "r²SCAN relaxation in a fixed cell, 5 runs (cell with vacuum): from 22 s (26 atoms, 81 k-points, 5 steps) to 2.1 min (78 atoms, 28 k-points, 6 steps) on 16 vCPUs, summing to 3.7 min.", "r²SCAN single point, 10 runs: from 10 s (13 atoms, 13×13×13 k-mesh) to 82 s (78 atoms, 50 k-points, cell with vacuum) on 16 vCPUs, summing to 6.4 min.", "Together these used 4.1 vCPU-hours.", "These runs were for 5 cuts of its faces together."]}}